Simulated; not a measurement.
{"formula": "KRaGdWO6", "space_group": "F-43m", "property": "barrier to an ion's migration", "of": {"ion": "O", "charge": -2, "mechanism": "interstitial", "path": "the easiest"}, "method": {"name": "r²SCAN in a supercell, on paths from nudged elastic bands in the learned potential PET-MAD", "program": "The DFT code, with UPET 0.3.1 and ASE 3.30 for the paths", "known_error": "For insulators' own interstitials we have compared only four barriers with measurements, and plain r²SCAN was 0.2 to 0.4 eV too low for F in three fluorites, and 0.06 for Ag in AgBr; the highest of those barriers is about 1.0 eV; none of those tests was on a magnet."}, "notes": ["The barrier is the least energy, above the lowest form of one isolated interstitial, at which the hops that were found join into an endless path. The energy to make the interstitial, its binding to other defects, and zero-point motion are left out.", "The potential's own figures and the hops' lengths come from structures that the learned potential PET-MAD relaxed and DFT didn't. The potential was trained on r²SCAN, and has no notion of charge.", "The search follows a limited number of forms and hops, and can miss a lower path.", "Fixed settings of the search for hops, unless a run says otherwise: BFGS relaxes the defect's forms to 0.015 eV/Å or for 150 steps, whichever comes first. Each hop is first relaxed halfway along, in up to 5 of the roomiest ways past the atoms in between. Only hops that may bear on a barrier, and a few more, get a band, by one of those ways. Another way gets one only if its middle lies below that band's top, so a lower way can be missed. A band starts with 5 to 9 images between its ends, and has springs of 1 eV/Å² and the improved tangent. FIRE moves it to 0.3 eV/Å or for 25 steps, and then, with its top image climbing and looser limits for the others, to 0.04 eV/Å or for 80 steps. A band that passes a resting place is split there. A top image that hasn't settled is then moved on its own, by BFGS. A hop is given up if its ends relax to other places, if over 0.12 eV/Å is left on its top image, or if an atom jumps over 2.2 Å between images. In a larger cell BFGS relaxes each form and saddle to 0.01 eV/Å or for 110 steps, with a saddle kept from moving along its unstable mode, or along its band if none is found. It counts as lost there if its fastest atom's distance to one of its 4 nearest neighbours changes by over 0.3 Å. Any band still running 120 minutes into the search is stopped, and so is any relaxation at 180 minutes.", "Fixed settings of the denser bands in PET-MAD: up to 12 hops that still have no saddle, and may decide the easiest path or the barrier that was asked for, get such bands from two starts, and keep the lower. Those have 7 to 35 images between their ends, whatever number the run has set, and springs of 5 eV/Å². FIRE moves them whole for up to 250 steps, and only then do their top images climb, by BFGS. They are given up 220 minutes into the search, and in this potential the search's other two limits on time are 180 minutes longer than usual.", "Fixed settings of DFT's correction of a hop: it takes up to 10 quasi-Newton steps, which start from the potential's force constants and move no atom over 0.2 Å. They end once the next is predicted to change the energy by under 0.02 eV, or 0.06 after the last that is allowed, and that change is added. A saddle whose first forces reach 0.15 eV/Å (rms) is also tested by a step off it, if any step is left.", "The values leave out spin–orbit coupling.", "The remaining notes are on the crystal's structure and ground state.", "Nearly all the compounds of Ra from which the hull is built are copies of like elements' compounds, so a missing competing phase is likelier than usual.", "The gap in r²SCAN is typically 20 to 30% too narrow, by our tests.", "r²SCAN can choose the wrong magnetic order, or give one to a crystal that really has none."], "caution": "Some of these results are doubtful; see the notes after them.", "structure": {"cell": {"a": 8.445}, "sites": [["K", "4a", 0, 0, 0], ["Ra", "4b", 0.5, 0.5, 0.5], ["Gd", "4c", 0.25, 0.25, 0.25], ["W", "4d", 0.75, 0.75, 0.75], ["O", "24g", 0.5215, 0.25, 0.25]], "relaxed_in": "r²SCAN", "starting_structure": "a guess, made by putting other elements into another crystal's structure, with its cell estimated from like compounds, by learned potentials and a fit to DFT's volumes"}, "values": {"barrier_eV": 1.26, "path_crosses_the_crystal": "in all three directions", "hops_calculated_in_DFT": [{"between": "two like forms of the interstitial", "atoms_move_by_Å": [2.12, 1.17, 1.03], "saddle_above_the_lowest_form_eV": 1.26}, {"between": "two like forms of the interstitial", "atoms_move_by_Å": [1.75, 1.03, 1.03], "saddle_above_the_lowest_form_eV": 1.26}, {"between": "two like forms of the interstitial", "atoms_move_by_Å": [2.92, 1.03, 1.03], "saddle_above_the_lowest_form_eV": 1.49}], "neighbours_of_the_ion_that_moves_farthest": {"at_the_limiting_saddle": "1 Gd at 2.08 Å and 1 K at 2.41 Å", "nearest_other_atom_there": "Ra at 2.43 Å", "nearest_Gd_there_had_they_not_moved": "2.48 Å"}, "by_the_learned_potential_alone": {"barrier_without_size_correction_eV": null, "energies_along_the_limiting_hop_without_size_correction_eV": [0.02, 0.18, 0.75, 1.05, 0.56, 0.16, 0.04], "limiting_hop_bows_by_Å": 0.3}}, "ground_state": {"method": "r²SCAN", "program": "dft", "energy_above_hull_meV_per_atom": 0, "magnetic_order": "ferromagnetic", "kind_of_order_is_decided_in_this_method": false}, "notes_on_the_results": {"notes": ["The supercell has 80 atoms and repeats every 11.9 Å, with the crystal's lattice held. The interstitial is made by adding O²⁻, against a uniform background charge, so no polaron goes with it.", "In PET-MAD the perfect supercell is slightly unstable: relaxed from small random shifts, its atoms end up to 0.19 Å from their sites, and its energy falls by 1.2 meV per atom, or 0.10 eV in all. The hops are those of the distorted supercell, with one of each kind standing for the rest, though sites that should be alike differ by 0.03 eV.", "As the potential relaxes it in this supercell, without DFT, the interstitial is a pair of O atoms 2.18 Å apart, in place of one on a site of O.", "The path that was followed crosses the crystal along ⟨100⟩. With other hops, which only the potential followed here and puts no higher than the limiting one, a path crosses the crystal in all three directions.", "The barrier isn't corrected for the strain between the defect and its periodic copies, which is often worth 0.1 eV. The potential's correction, from a cell of 320 atoms (16.9 Å), wasn't applied, since the potential misses r²SCAN's energy for a form or saddle here by over 0.2 eV. With the larger cell's energies, the potential's own barrier would go from 0.86 to 0.67 eV. No elastic band was run there, and its forms and saddles were only relaxed again, so one of them may have turned into another.", "The supercell's net moment is 56.0 μB with the interstitial at rest, and 56.0 at the saddle. Each was started from one pattern of spins, and other states of the spins or orbitals, which weren't searched, could shift the barrier.", "PET-MAD learned from calculations without spin, so its routes and energies leave out the effect of any moments.", "Only PET-MAD knows all of this crystal's elements, and by itself it can be far off for such open shells: in our tests its volumes were often 5% from DFT's, and sometimes over 13%.", "On the potential's interstitial and saddle, r²SCAN found forces of 0.25 eV/Å (rms). Relaxing them in r²SCAN moved atoms by up to 0.54 Å. That took 2 steps for the interstitial and 9 steps for the saddle.", "Of 8 candidate hops, the potential has a finished band for 6. With no correction for the cell's size, it has the limiting hop's top at 1.05 eV. The lowest hops that this calculation left to the potential are one in which 3 atoms move together, by 1.03, 1.03 and 0.94 Å, with its top at 0.15 eV; one in which 3 atoms move together, by 2.52, 1.17 and 1.03 Å, at 0.83 eV; one in which the interstitial only turns in place, 2 atoms moving by 1.62 and 1.30 Å, at 1.34 eV. Those with no finished band include one in which 3 atoms move, by 2.11, 1.17 and 1.03 Å, whose roughly relaxed middle lies at 1.12 eV.", "Joining hops into one network in all three directions takes 1.26 eV, by a calculation that rests partly on structures which only the potential relaxed.", "The potential's own barrier has no value, since the potential by itself can be far off for these elements. Taken as they stand, its energies give 0.86 eV in this supercell.", "No second potential knows these elements, so none checks the first.", "The remaining notes are on the crystal's structure and ground state.", "The magnetic order is undecided, since the lowest states are too close to rank with confidence.", "The gap depends on the order: in r²SCAN and on the same k-points, another state, with opposed spins and no net moment, has a gap that is 0.08 eV wider."]}, "run_times": {"this_property": ["The learned potential PET-MAD, relaxations and nudged elastic bands for an interstitial's hops (81 atoms, at least 6 paths, minima and saddles relaxed again with 321 atoms): 18 min on 16 vCPUs (AMD EPYC).", "The learned potential PET-MAD, finite-difference Hessian to precondition DFT's steps, 4 runs (81 atoms): 54 s to 1.7 min each on 4 vCPUs (AMD EPYC), summing to 5.5 min.", "r²SCAN single point, 27 runs (81 atoms, 1 k-point, spin-polarised, charged cell): 73 s to 14 min each on 16 vCPUs, summing to 81 min.", "Together these used 27 vCPU-hours."]}}